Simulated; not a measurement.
{"formula": "Y4PS3", "space_group": "Pm-3m", "property": "plasma frequency and Fermi velocity", "method": {"name": "r²SCAN", "program": "The DFT code and BoltzTraP2 26.3.1", "known_error": "In our tests on 28 metals, its plasma frequencies missed the measured ones by 13% in the median and were mostly too high, most of all in the magnets Fe and FeSn, at 1.7 and 2.6 times the measured."}, "notes": ["BoltzTraP2 interpolated the bands from 140 irreducible k-points. The sums over the Fermi surface are at 300 K, without spin–orbit coupling. The plasma frequency is Drude's, unscreened. All electrons are taken to have one mean free path λ, which isn't calculated. Correlations that make electrons heavier are left out."], "values": {"plasma_frequency_eV": 5.77, "rms_fermi_velocity_1e5_m_per_s": 8.63, "resistivity_times_mean_free_path_1e-16_ohm_m2": 13.0}, "structure": {"cell": {"a": 5.563}, "sites": [["Y", "1a", 0, 0, 0], ["Y", "3c", 0, 0.5, 0.5], ["P", "1b", 0.5, 0.5, 0.5], ["S", "3d", 0.5, 0, 0]], "relaxed_in": "r²SCAN", "starting_structure": "a calculated one from the Alexandria database"}, "ground_state": {"method": "r²SCAN", "program": "dft", "energy_above_hull_meV_per_atom": 1, "magnetic_order": "none"}, "notes_on_the_results": {"notes": ["On their own k-mesh, these sums have 0.37 states per eV and atom at the Fermi level."]}, "run_times": {"this_property": ["r²SCAN single point with band energies, 3 runs (8 atoms, 256 k-points): from 9 s (bands at 28 k-points) to 12 s (bands at 60 k-points) on 4 vCPUs (AMD EPYC), summing to 32 s.", "r²SCAN single point with band energies, 2 runs (8 atoms, 256 k-points, bands at 320 k-points): 7 to 8 s each on 16 vCPUs (AMD EPYC).", "BoltzTraP2, band interpolation and Boltzmann transport, 3 runs (8 atoms, 6 bands): from 11 s (140 irreducible k-points) to 15 s (60 irreducible k-points) on 4 vCPUs (AMD EPYC), summing to 38 s.", "Together these used 8.7 vCPU-minutes."]}}